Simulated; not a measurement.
{"formula": "CaMg2Bi2", "space_group": "P-3m1", "property": "the band gap in LAK, TASK, mTASK or HLE17, semilocal stand-ins for a hybrid", "method": {"name": "a meta-GGA made for gaps, starting from the crystal as relaxed in r²SCAN+rVV10", "program": "VASP 6.6.1", "settings": {"functional": "HLE17"}, "run_in": "HLE17", "in_general": "Each meta-GGA is self-consistent on the ground state's structure and magnetic order, without spin–orbit coupling. In our tests against measured gaps, mean errors for s–p semiconductors and wide-gap insulators were: TASK +0.1 and −0.5 eV, mTASK +0.4 and +0.5, LAK −0.2 and −2.4, HLE17 −0.3 and −1.7, and r²SCAN −0.6 and −2.5. All were low for oxides with empty d shells, and TASK averaged −0.7 in oxides and fluorides. VASP gives the levels, and our own scripts find the band edges. Any check in GPAW calls Libxc through a wrapper of our own for LAK and HLE17, and makes some of its PAW files afresh.", "caveats": ["HLE17's authors scaled its exchange and correlation empirically, partly to match semiconductors' measured band gaps, and this crystal may have been among those used."]}, "values": {"band_gap_in_HLE17_in_eV": 1.17, "excess_of_the_least_direct_gap_over_the_band_gap_in_HLE17_in_eV": 0}, "structure": {"cell": {"a": 4.735, "c": 7.652}, "sites": [["Ca", "1a", 0, 0, 0], ["Mg", "2d", "1/3", "2/3", 0.3715], ["Bi", "2d", "1/3", "2/3", 0.7591]], "relaxed_in": "r²SCAN+rVV10", "starting_structure": "a measured one from the Crystallography Open Database"}, "notes_on_the_results": {"notes": ["Band gap in HLE17, by VASP, on the structure that r²SCAN+rVV10 gave: 1.17 eV, direct, at Γ.", "Band gap in r²SCAN+rVV10 itself, by our DFT code in the ground state: 1.05 eV, indirect, from Γ to M."]}, "run_times": {"this_calculation": ["VASP, HLE17 ground state and band-edge search (5 atoms, 75 k-points): 97 s on 16 vCPUs (AMD EPYC)."]}}